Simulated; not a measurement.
{"material": "Re on InAs(110)", "family": "semiconductors under one contact", "design": {"semiconductor": "InAs", "face": "(110)", "contact": "Re"}, "name": "Re on InAs(110)", "semiconductor": "InAs", "semiconductor_face": "(110)", "contact": "Re", "contact_structure": "hcp", "contact_space_group": "P6_3/mmc", "spin": "none, so any magnetic order is left out", "terminating_element": null, "segregated_element": null, "method": "Periodic cells of alternating semiconductor and contact, each with two interfaces and its own orientation of the contact, which takes the strain. The learned potential PET-MAD chose each cell's endings and arrangement. Our DFT code then relaxed all but the semiconductor's middle in r²SCAN (PAW, 480 eV). A barrier joins r²SCAN's Fermi level to the bulk's HSE06 band edges through the electrostatic potential in that middle, with spin–orbit coupling in the valence edge. It and the interface energy are means of the cell's two interfaces. The interface energy is against the bulk semiconductor and the strained contact, whose strain energy is the learned potential's, at the chemical potentials given, which are in the middle of any range that is left free, and against the pure element for any added atoms. That with no reservoir has each cell at the potentials that favour it least, of those that the two crystals allow. A relaxation has settled once its forces are under 0.12 eV/Å and the next step promises under 0.03 eV, or once they are under 0.35 eV/Å and two steps have gained under 0.03 eV.", "check_against_measurements": {"summary": "The calculated electron barriers were compared with 84 published values, for cleanly laid metals and a few silicides on 16 semiconductors, and their difference between two semiconductors under one contact was 0.42 eV off (root mean square), or 0.38 eV without two partly finished cases. Diamond, SiC, GaN and ZnO were then set aside, as their barriers had been 0.6 to 1.2 eV off in separate checks of changing the contact, and on the other eleven it was 0.30 eV off, against 0.58 eV for predicting none, with barriers that were 0.16 eV too low on average, and nearly 0.4 eV on ZnS, ZnTe and CdTe. The difference between two contacts on one III–V crystal was worse than predicting none, and so was that between two nitrides or other such compounds on Si or Ge. On Ge, counting a later comparison, six of the seven contacts that were calculated under 0.35 eV measure 0.49 to 0.60. The ordered alloys, InAs, GaSb, AlSb, AlP, BP, BAs, BeTe, CdSe, the polar faces of CdS, compound contacts on any of these but Si and Ge, hole barriers, interface energies and the effect of changing the face are unchecked.", "properties": {"electron barrier": {"bar": "missed, with an error in a change of 0.42 eV, against a bar of 0.40 and 1.50 for predicting no change, once two partly finished cases are counted", "least_change_taken_as_resolved": "0.45 eV"}}, "failed": {"a barrier's change between two contacts on one III–V crystal": "an error in a change of 0.22 eV, against a bar of 0.40 and 0.17 for predicting no change", "a barrier's change between two nitrides or other such compounds on Si or Ge": "an error in a change of 0.36 eV, against a bar of 0.40 and 0.26 for predicting no change"}}, "notes": ["arsenic's chemical potential is against its layers as r²SCAN relaxed them, which lie much further apart than in grey arsenic", "every interface is clean and at 0 K; the search lets the outer 3 to 4 Å of each crystal mix, which for a reactive metal can take up most or all of the contact, as that may be only 11 Å thick", "the search is short and can miss the lowest arrangement, and the barriers have no image lowering or band bending", "the k-mesh is shifted to leave out the zone's centre, so states at a band's very edge aren't sampled; a negative barrier means that the Fermi level lies in the band, and its size is rough", "VASP supplied the band edges' small steps from the k-mesh to the true extrema, and the spin–orbit shift"], "caution": "Some of these results are doubtful; see the notes after them.", "electron_barrier_eV": -0.61, "hole_barrier_eV": 0.86, "hse06_band_gap_eV": 0.25, "interface_energy_J_per_m2": 1.4, "interface_energy_with_no_reservoir_J_per_m2": 1.52, "values_are": "means over the cells", "cells_without_a_result": 0, "barrier_standard_error_eV": 0.08, "barrier_standard_error_is": "from the 0.14 eV by which such a contact's cells usually scatter", "chemical_potentials_against_the_elements_eV": {"In": -0.39, "As": -0.39, "Re": 0.0}, "cells": [{"contact_face": "(0001)", "contact_strains_percent": [2.8, -2.6], "area_angstrom2": 105.5, "formula": "As60In56Re112", "electron_barrier_eV": -0.67, "hole_barrier_eV": 0.92, "interface_energy_J_per_m2": 1.4, "k_mesh": [4, 2, 1], "largest_force_eV_per_angstrom": 0.145, "relaxation_settled": true, "thickest_mixed_layer_angstrom": 0.0, "contact_atoms": 112, "contact_atoms_over_3.6_angstrom_from_the_semiconductors": 80, "structure_from_the_learned_potential": {"lattice_angstrom": [[4.319, 6.108, 0.0], [-12.957, 6.108, 0.0], [-0.307, -3.812, 46.206]], "species": ["Re", "Re", "Re", "Re", "Re", "Re", "Re", "Re", "Re", "Re", "Re", "Re", "Re", "Re", "Re", "Re", "Re", "Re", "Re", "Re", "Re", "Re", "Re", "Re", "Re", "Re", "Re", "Re", "Re", "Re", "Re", "Re", "As", "As", "As", "As", "As", "As", "In", "In", "In", "In", "In", "In", "As", "In", "In", "As", "As", "As", "As", "As", "In", "As", "As", "In", "In", "In", "As", "In", "In", "In", "As", "As", "In", "As", "In", "As", "In", "As", "In", "As", "In", "As", "In", "As", "In", "As", "In", "As", "In", "As", "In", "As", "In", "As", "In", "As", "In", "As", "In", "As", "In", "As", "In", "As", "In", "As", "In", "As", "In", "As", "In", "As", "In", "As", "In", "As", "In", "As", "In", "As", "In", "As", "As", "As", "In", "In", "In", "In", "As", "As", "In", "In", "In", "In", "As", "As", "As", "As", "As", "As", "As", "As", "In", "In", "In", "In", "In", "In", "In", "In", "As", "As", "As", "As", "As", "As", "Re", "Re", "Re", "Re", "Re", "Re", "Re", "Re", "Re", "Re", "Re", "Re", "Re", "Re", "Re", "Re", "Re", "Re", "Re", "Re", "Re", "Re", "Re", "Re", "Re", "Re", "Re", "Re", "Re", "Re", "Re", "Re", "Re", "Re", "Re", "Re", "Re", "Re", "Re", "Re", "Re", "Re", "Re", "Re", "Re", "Re", "Re", "Re", "Re", "Re", "Re", "Re", "Re", "Re", "Re", "Re", "Re", "Re", "Re", "Re", "Re", "Re", "Re", "Re", "Re", "Re", "Re", "Re", "Re", "Re", "Re", "Re", "Re", "Re", "Re", "Re", "Re", "Re", "Re", "Re"], "cartesian_positions_angstrom": [[-4.604, 8.188, -18.701], [-6.433, 10.126, -18.678], [1.071, 2.448, -18.657], [-2.654, 6.279, -18.68], [-3.47, 3.63, -18.658], [-1.864, 9.001, -18.664], [-9.165, 9.352, -18.64], [-1.585, 1.696, -18.654], [0.014, 7.034, -18.636], [-9.956, 6.666, -18.664], [1.921, 5.139, -18.614], [-7.27, 7.414, -18.687], [-5.406, 5.498, -18.599], [-0.779, 4.422, -18.589], [-8.352, 12.008, -18.534], [-8.064, 4.746, -18.546], [-3.068, 7.832, -16.674], [-4.591, 2.509, -16.608], [-10.312, 8.183, -16.53], [-1.938, 3.279, -16.53], [-11.059, 5.54, -16.473], [3.452, 4.76, -16.378], [-5.708, 7.073, -16.475], [0.763, 4.031, -16.527], [-7.568, 8.942, -16.588], [1.553, 6.675, -16.49], [-3.786, 5.192, -16.485], [-4.951, 9.716, -16.42], [-8.426, 6.334, -16.49], [-0.065, 1.378, -16.34], [-1.144, 5.951, -16.232], [-6.529, 4.333, -16.186], [-8.225, 11.888, -14.479], [-8.987, 9.063, -14.554], [-5.204, 5.64, -14.488], [0.603, 5.504, -14.426], [-2.415, 4.715, -14.42], [-8.353, 4.892, -14.446], [-1.689, 8.317, -14.247], [-1.991, 1.919, -14.139], [-6.112, 8.66, -14.117], [1.211, 2.599, -14.072], [-8.628, 6.184, -12.029], [-4.355, 6.068, -11.934], [-2.153, 7.546, -11.84], [0.022, 6.03, -11.797], [-8.588, 12.137, -11.748], [-10.847, 7.644, -11.8], [-6.454, 7.685, -11.75], [-2.122, 1.401, -11.617], [-8.622, 4.649, -9.833], [-4.329, 4.556, -9.781], [-6.508, 3.076, -9.734], [-8.636, 10.594, -9.664], [0.015, 4.52, -9.67], [-2.164, 3.088, -9.615], [-6.42, 9.211, -9.618], [2.158, 3.004, -9.618], [-2.173, 7.647, -7.596], [-4.309, 6.092, -7.562], [-8.609, 6.089, -7.565], [-8.648, 12.207, -7.535], [-6.454, 7.616, -7.549], [-2.17, 1.505, -7.539], [-0.021, 6.121, -7.53], [-10.788, 7.577, -7.521], [-6.478, 9.162, -5.399], [-8.638, 4.581, -5.399], [-6.478, 3.054, -5.399], [-4.319, 4.581, -5.399], [-10.797, 9.162, -5.399], [-8.638, 10.689, -5.399], [-2.16, 3.054, -5.399], [0.0, 4.581, -5.399], [-8.638, 6.108, -3.239], [-6.478, 7.635, -3.239], [-4.319, 6.108, -3.239], [-2.16, 7.635, -3.239], [-12.957, 6.108, -3.239], [-10.797, 7.635, -3.239], [0.0, 6.108, -3.239], [-2.16, 1.527, -3.239], [-6.478, 9.162, -1.08], [-8.638, 4.581, -1.08], [-6.478, 3.054, -1.08], [-4.319, 4.581, -1.08], [2.16, 3.054, -1.08], [-8.638, 10.689, -1.08], [-2.16, 3.054, -1.08], [0.0, 4.581, -1.08], [-8.638, 6.108, 1.08], [-6.478, 7.635, 1.08], [-4.319, 6.108, 1.08], [-2.16, 7.635, 1.08], [-12.957, 6.108, 1.08], [-10.797, 7.635, 1.08], [0.0, 6.108, 1.08], [-2.16, 1.527, 1.08], [-6.478, 9.162, 3.239], [-8.638, 4.581, 3.239], [-6.478, 3.054, 3.239], [-4.319, 4.581, 3.239], [-10.797, 9.162, 3.239], [-8.638, 10.689, 3.239], [-2.16, 3.054, 3.239], [0.0, 4.581, 3.239], [-8.638, 6.108, 5.399], [-6.478, 7.635, 5.399], [-4.319, 6.108, 5.399], [-2.16, 7.635, 5.399], [-12.957, 6.108, 5.399], [-10.797, 7.635, 5.399], [0.0, 6.108, 5.399], [-2.16, 1.527, 5.399], [-8.625, 4.534, 7.522], [-8.668, 10.653, 7.535], [-6.493, 9.169, 7.532], [-2.165, 3.051, 7.551], [-2.125, 9.16, 7.554], [2.128, 3.034, 7.557], [-4.302, 4.597, 7.568], [-0.012, 4.578, 7.58], [-8.628, 6.105, 9.598], [-4.277, 6.232, 9.618], [4.27, 6.066, 9.655], [-0.022, 6.113, 9.71], [-10.827, 7.525, 9.7], [-6.498, 7.624, 9.711], [-2.176, 1.497, 9.743], [-2.115, 7.714, 9.814], [-8.646, 4.55, 11.714], [-8.742, 10.578, 11.734], [-4.267, 4.689, 11.744], [0.016, 4.465, 11.806], [-2.21, 3.067, 11.833], [-6.511, 9.163, 11.832], [-10.848, 8.91, 11.927], [-6.405, 3.133, 12.011], [-9.362, 5.522, 14.028], [-3.617, 5.598, 14.086], [3.68, 5.439, 14.104], [0.635, 5.358, 14.156], [-1.615, 7.935, 14.383], [-8.72, 8.391, 14.406], [-11.7, 7.677, 14.413], [-5.76, 8.892, 14.453], [-2.69, 2.576, 14.464], [-6.536, 5.596, 14.599], [0.167, 7.442, 16.167], [-7.094, 7.753, 16.237], [-9.888, 7.094, 16.273], [-6.055, 3.357, 16.367], [-2.558, 6.719, 16.39], [-6.325, 10.509, 16.406], [-3.309, 4.024, 16.437], [1.2, 2.99, 16.445], [-8.998, 9.77, 16.455], [-1.354, 2.126, 16.467], [2.102, 5.566, 16.477], [-4.36, 8.601, 16.492], [-12.498, 6.315, 16.515], [-0.689, 4.819, 16.596], [-7.981, 5.165, 16.6], [-5.132, 5.924, 16.606], [-1.343, 7.836, 18.5], [-8.665, 8.176, 18.509], [-5.982, 8.946, 18.518], [-2.991, 2.458, 18.524], [-11.337, 7.472, 18.586], [0.527, 5.953, 18.605], [-7.851, 10.852, 18.617], [-7.556, 3.618, 18.635], [-4.88, 4.354, 18.637], [2.424, 4.014, 18.633], [-9.528, 5.528, 18.642], [-1.089, 0.565, 18.648], [-6.774, 6.314, 18.648], [-2.212, 5.146, 18.648], [-0.283, 3.242, 18.66], [-4.031, 7.085, 18.688], [-1.466, 2.11, 20.863], [2.052, 5.54, 20.871], [1.257, 2.868, 20.874], [-3.332, 4.003, 20.86], [0.169, 7.463, 20.849], [-0.632, 4.793, 20.851], [-6.039, 3.239, 20.876], [-2.502, 6.71, 20.872], [-7.939, 5.16, 20.851], [-4.444, 8.611, 20.857], [-5.229, 5.917, 20.861], [-9.814, 7.083, 20.858], [-6.315, 10.489, 20.865], [-7.126, 7.841, 20.863], [-12.499, 6.311, 20.856], [-9.004, 9.729, 20.846], [-0.284, 3.247, 23.075], [-1.093, 0.565, 23.066], [2.414, 4.004, 23.095], [-2.181, 5.143, 23.089], [-2.996, 2.473, 23.102], [0.521, 5.916, 23.098], [-4.878, 4.384, 23.09], [-1.363, 7.819, 23.094], [-6.773, 6.295, 23.087], [-7.584, 3.621, 23.085], [-4.066, 7.061, 23.052], [-8.66, 8.198, 23.081], [-9.476, 5.529, 23.077], [-5.963, 8.958, 23.111], [-11.358, 7.436, 23.107], [-7.855, 10.874, 23.092], [-1.436, 2.103, 25.263], [2.079, 5.552, 25.318], [1.252, 2.872, 25.325], [-3.334, 4.015, 25.335], [0.162, 7.459, 25.331], [-0.636, 4.775, 25.325], [-6.039, 3.241, 25.3], [-2.538, 6.695, 25.29], [-7.928, 5.161, 25.316], [-4.42, 8.576, 25.324], [-5.217, 5.944, 25.296], [-9.81, 7.078, 25.317], [-6.306, 10.509, 25.309], [-7.138, 7.838, 25.328], [-12.521, 6.307, 25.344], [-9.006, 9.728, 25.311]]}, "structure_relaxed_in_r2scan": {"lattice_angstrom": [[4.319, 6.108, 0.0], [-12.957, 6.108, 0.0], [-0.329, -3.799, 46.27]], "species": ["Re", "Re", "Re", "Re", "Re", "Re", "Re", "Re", "Re", "Re", "Re", "Re", "Re", "Re", "Re", "Re", "Re", "Re", "Re", "Re", "Re", "Re", "Re", "Re", "Re", "Re", "Re", "Re", "Re", "Re", "Re", "Re", "As", "As", "As", "As", "As", "As", "In", "In", "In", "In", "In", "In", "As", "In", "In", "As", "As", "As", "As", "As", "In", "As", "As", "In", "In", "In", "As", "In", "In", "In", "As", "As", "In", "As", "In", "As", "In", "As", "In", "As", "In", "As", "In", "As", "In", "As", "In", "As", "In", "As", "In", "As", "In", "As", "In", "As", "In", "As", "In", "As", "In", "As", "In", "As", "In", "As", "In", "As", "In", "As", "In", "As", "In", "As", "In", "As", "In", "As", "In", "As", "In", "As", "As", "As", "In", "In", "In", "In", "As", "As", "In", "In", "In", "In", "As", "As", "As", "As", "As", "As", "As", "As", "In", "In", "In", "In", "In", "In", "In", "In", "As", "As", "As", "As", "As", "As", "Re", "Re", "Re", "Re", "Re", "Re", "Re", "Re", "Re", "Re", "Re", "Re", "Re", "Re", "Re", "Re", "Re", "Re", "Re", "Re", "Re", "Re", "Re", "Re", "Re", "Re", "Re", "Re", "Re", "Re", "Re", "Re", "Re", "Re", "Re", "Re", "Re", "Re", "Re", "Re", "Re", "Re", "Re", "Re", "Re", "Re", "Re", "Re", "Re", "Re", "Re", "Re", "Re", "Re", "Re", "Re", "Re", "Re", "Re", "Re", "Re", "Re", "Re", "Re", "Re", "Re", "Re", "Re", "Re", "Re", "Re", "Re", "Re", "Re", "Re", "Re", "Re", "Re", "Re", "Re"], "cartesian_positions_angstrom": [[-4.591, 8.144, -18.736], [-6.432, 10.098, -18.728], [1.098, 2.444, -18.681], [-2.629, 6.263, -18.677], [-3.456, 3.587, -18.718], [-1.873, 8.993, -18.662], [-9.142, 9.341, -18.635], [-1.572, 1.692, -18.698], [0.024, 7.023, -18.643], [-9.946, 6.656, -18.731], [1.929, 5.117, -18.708], [-7.261, 7.41, -18.704], [-5.386, 5.495, -18.616], [-0.775, 4.409, -18.604], [-8.328, 12.008, -18.572], [-8.053, 4.747, -18.575], [-3.024, 7.813, -16.665], [-4.645, 2.511, -16.646], [-10.267, 8.182, -16.555], [-1.946, 3.291, -16.562], [-11.076, 5.547, -16.542], [3.476, 4.796, -16.447], [-5.696, 7.079, -16.529], [0.791, 4.051, -16.592], [-7.56, 8.945, -16.598], [1.59, 6.689, -16.552], [-3.794, 5.172, -16.551], [-4.914, 9.727, -16.528], [-8.436, 6.293, -16.528], [-0.04, 1.384, -16.44], [-1.125, 5.961, -16.226], [-6.498, 4.32, -16.146], [-8.185, 11.892, -14.495], [-9.012, 9.138, -14.552], [-5.165, 5.677, -14.5], [0.652, 5.524, -14.456], [-2.403, 4.722, -14.442], [-8.382, 4.838, -14.446], [-1.688, 8.361, -14.231], [-1.926, 1.914, -14.188], [-6.095, 8.702, -14.194], [1.209, 2.623, -14.13], [-8.651, 6.219, -12.095], [-4.396, 6.091, -11.91], [-2.174, 7.558, -11.82], [0.0, 6.036, -11.828], [-8.605, 12.109, -11.768], [-10.888, 7.663, -11.835], [-6.472, 7.74, -11.797], [-2.136, 1.4, -11.669], [-8.633, 4.682, -9.843], [-4.337, 4.567, -9.75], [-6.524, 3.09, -9.736], [-8.648, 10.603, -9.636], [0.009, 4.535, -9.674], [-2.165, 3.083, -9.667], [-6.425, 9.221, -9.642], [2.148, 2.998, -9.654], [-2.175, 7.656, -7.58], [-4.316, 6.099, -7.57], [-8.618, 6.088, -7.589], [-8.657, 12.217, -7.548], [-6.461, 7.631, -7.545], [-2.173, 1.527, -7.542], [-0.019, 6.122, -7.553], [-10.793, 7.592, -7.518], [-6.478, 9.162, -5.399], [-8.638, 4.581, -5.399], [-6.478, 3.054, -5.399], [-4.319, 4.581, -5.399], [-10.797, 9.162, -5.399], [-8.638, 10.689, -5.399], [-2.16, 3.054, -5.399], [0.0, 4.581, -5.399], [-8.638, 6.108, -3.239], [-6.478, 7.635, -3.239], [-4.319, 6.108, -3.239], [-2.16, 7.635, -3.239], [-12.957, 6.108, -3.239], [-10.797, 7.635, -3.239], [0.0, 6.108, -3.239], [-2.16, 1.527, -3.239], [-6.478, 9.162, -1.08], [-8.638, 4.581, -1.08], [-6.478, 3.054, -1.08], [-4.319, 4.581, -1.08], [2.16, 3.054, -1.08], [-8.638, 10.689, -1.08], [-2.16, 3.054, -1.08], [0.0, 4.581, -1.08], [-8.638, 6.108, 1.08], [-6.478, 7.635, 1.08], [-4.319, 6.108, 1.08], [-2.16, 7.635, 1.08], [-12.957, 6.108, 1.08], [-10.797, 7.635, 1.08], [0.0, 6.108, 1.08], [-2.16, 1.527, 1.08], [-6.478, 9.162, 3.239], [-8.638, 4.581, 3.239], [-6.478, 3.054, 3.239], [-4.319, 4.581, 3.239], [-10.797, 9.162, 3.239], [-8.638, 10.689, 3.239], [-2.16, 3.054, 3.239], [0.0, 4.581, 3.239], [-8.638, 6.108, 5.399], [-6.478, 7.635, 5.399], [-4.319, 6.108, 5.399], [-2.16, 7.635, 5.399], [-12.957, 6.108, 5.399], [-10.797, 7.635, 5.399], [0.0, 6.108, 5.399], [-2.16, 1.527, 5.399], [-8.624, 4.533, 7.505], [-8.672, 10.653, 7.518], [-6.495, 9.165, 7.551], [-2.169, 3.048, 7.567], [-2.124, 9.148, 7.585], [2.118, 3.035, 7.571], [-4.302, 4.602, 7.557], [-0.02, 4.589, 7.574], [-8.638, 6.091, 9.607], [-4.265, 6.216, 9.648], [4.257, 6.032, 9.679], [-0.035, 6.098, 9.75], [-10.844, 7.519, 9.665], [-6.497, 7.605, 9.678], [-2.18, 1.485, 9.719], [-2.116, 7.734, 9.834], [-8.702, 4.565, 11.723], [-8.75, 10.549, 11.756], [-4.242, 4.709, 11.787], [0.011, 4.461, 11.845], [-2.216, 3.039, 11.844], [-6.529, 9.102, 11.846], [-10.866, 8.891, 11.912], [-6.424, 3.197, 12.063], [-9.44, 5.535, 14.049], [-3.6, 5.632, 14.159], [3.673, 5.374, 14.139], [0.676, 5.461, 14.149], [-1.644, 7.92, 14.396], [-8.65, 8.362, 14.432], [-11.635, 7.628, 14.406], [-5.728, 8.864, 14.459], [-2.672, 2.604, 14.486], [-6.528, 5.496, 14.593], [0.17, 7.453, 16.198], [-7.076, 7.786, 16.329], [-9.847, 7.078, 16.363], [-6.074, 3.357, 16.397], [-2.535, 6.739, 16.477], [-6.33, 10.498, 16.452], [-3.307, 4.031, 16.488], [1.218, 2.959, 16.448], [-9.01, 9.757, 16.479], [-1.362, 2.141, 16.507], [2.086, 5.569, 16.526], [-4.376, 8.617, 16.54], [-12.516, 6.322, 16.524], [-0.666, 4.794, 16.581], [-7.97, 5.162, 16.6], [-5.135, 5.916, 16.62], [-1.34, 7.823, 18.514], [-8.656, 8.182, 18.534], [-5.966, 8.952, 18.533], [-2.964, 2.466, 18.535], [-11.348, 7.471, 18.542], [0.524, 5.944, 18.595], [-7.85, 10.846, 18.646], [-7.558, 3.605, 18.678], [-4.888, 4.335, 18.659], [2.423, 4.005, 18.654], [-9.506, 5.518, 18.679], [-1.078, 0.541, 18.685], [-6.772, 6.302, 18.649], [-2.192, 5.134, 18.677], [-0.276, 3.242, 18.68], [-4.051, 7.061, 18.723], [-1.466, 2.163, 20.902], [2.052, 5.577, 20.898], [1.258, 2.892, 20.917], [-3.332, 4.056, 20.882], [0.174, 7.504, 20.895], [-0.613, 4.845, 20.88], [-6.042, 3.266, 20.896], [-2.505, 6.742, 20.92], [-7.925, 5.206, 20.89], [-4.453, 8.638, 20.886], [-5.232, 5.945, 20.903], [-9.822, 7.119, 20.881], [-6.309, 10.528, 20.911], [-7.132, 7.865, 20.902], [-12.496, 6.36, 20.893], [-8.997, 9.789, 20.87], [-0.298, 3.234, 23.089], [-1.1, 0.561, 23.063], [2.405, 3.996, 23.121], [-2.189, 5.138, 23.092], [-3.001, 2.465, 23.145], [0.518, 5.916, 23.141], [-4.88, 4.38, 23.132], [-1.375, 7.808, 23.147], [-6.772, 6.286, 23.132], [-7.585, 3.617, 23.089], [-4.077, 7.054, 23.082], [-8.667, 8.189, 23.073], [-9.483, 5.528, 23.059], [-5.966, 8.957, 23.166], [-11.369, 7.424, 23.183], [-7.865, 10.861, 23.103], [-1.447, 2.129, 25.275], [2.068, 5.594, 25.332], [1.248, 2.922, 25.339], [-3.328, 4.063, 25.354], [0.16, 7.504, 25.351], [-0.648, 4.806, 25.345], [-6.045, 3.291, 25.322], [-2.526, 6.73, 25.281], [-7.952, 5.18, 25.322], [-4.423, 8.608, 25.346], [-5.22, 5.978, 25.326], [-9.801, 7.11, 25.324], [-6.31, 10.561, 25.321], [-7.146, 7.867, 25.328], [-12.525, 6.345, 25.346], [-9.005, 9.767, 25.328]]}}, {"contact_face": "(0001)", "contact_strains_percent": [4.4, 2.3], "area_angstrom2": 105.5, "formula": "As56In52Re120", "electron_barrier_eV": -0.54, "hole_barrier_eV": 0.79, "interface_energy_J_per_m2": 1.35, "k_mesh": [4, 2, 1], "largest_force_eV_per_angstrom": 0.062, "relaxation_settled": true, "thickest_mixed_layer_angstrom": 0.0, "contact_atoms": 120, "contact_atoms_over_3.6_angstrom_from_the_semiconductors": 90, "structure_from_the_learned_potential": {"lattice_angstrom": [[-8.638, 0.0, 0.0], [-4.319, -12.216, 0.0], [-1.495, 0.708, 45.882]], "species": ["Re", "Re", "Re", "Re", "Re", "Re", "Re", "Re", "Re", "Re", "Re", "Re", "Re", "Re", "Re", "Re", "Re", "Re", "Re", "Re", "Re", "Re", "Re", "Re", "Re", "Re", "Re", "Re", "Re", "Re", "As", "As", "As", "As", "As", "As", "In", "In", "In", "In", "In", "In", "As", "In", "In", "As", "As", "As", "As", "As", "As", "In", "In", "As", "In", "In", "In", "As", "In", "As", "In", "As", "In", "As", "In", "As", "In", "As", "In", "As", "In", "As", "In", "As", "In", "As", "In", "As", "In", "As", "In", "As", "In", "As", "In", "As", "In", "As", "In", "As", "In", "As", "In", "As", "In", "As", "In", "As", "In", "As", "In", "As", "In", "As", "In", "As", "As", "In", "As", "As", "In", "In", "In", "In", "As", "In", "In", "As", "As", "As", "As", "As", "In", "As", "As", "In", "In", "In", "In", "In", "In", "In", "As", "As", "As", "As", "As", "As", "Re", "Re", "Re", "Re", "Re", "Re", "Re", "Re", "Re", "Re", "Re", "Re", "Re", "Re", "Re", "Re", "Re", "Re", "Re", "Re", "Re", "Re", "Re", "Re", "Re", "Re", "Re", "Re", "Re", "Re", "Re", "Re", "Re", "Re", "Re", "Re", "Re", "Re", "Re", "Re", "Re", "Re", "Re", "Re", "Re", "Re", "Re", "Re", "Re", "Re", "Re", "Re", "Re", "Re", "Re", "Re", "Re", "Re", "Re", "Re", "Re", "Re", "Re", "Re", "Re", "Re", "Re", "Re", "Re", "Re", "Re", "Re", "Re", "Re", "Re", "Re", "Re", "Re", "Re", "Re", "Re", "Re", "Re", "Re", "Re", "Re", "Re", "Re", "Re", "Re"], "cartesian_positions_angstrom": [[-4.97, -5.052, -16.474], [-3.511, -7.527, -16.447], [-6.427, -7.524, -16.443], [-4.977, -0.173, -16.408], [-9.29, -7.524, -16.411], [-7.842, -0.176, -16.394], [-7.856, -9.952, -16.409], [-6.41, -2.626, -16.406], [-4.968, -9.957, -16.397], [-2.085, -0.181, -16.392], [-7.866, -5.057, -16.39], [-3.513, -2.634, -16.398], [-9.299, -2.642, -16.37], [-2.086, -5.061, -16.378], [-10.734, -9.961, -16.346], [-4.961, -6.694, -14.399], [-10.745, -6.735, -14.365], [-7.84, -1.814, -14.332], [-4.941, -1.812, -14.339], [-3.54, -9.129, -14.308], [-7.814, -11.569, -14.313], [-9.281, -9.151, -14.299], [-5.0, -11.579, -14.299], [-3.553, -4.302, -14.294], [-10.723, -11.64, -14.278], [-2.103, -1.839, -14.283], [-6.377, -4.288, -14.288], [-6.405, -9.229, -14.271], [-7.842, -6.719, -14.275], [-9.35, -4.222, -14.204], [-6.254, -7.531, -12.472], [-6.349, -2.612, -12.424], [-10.802, -10.004, -12.362], [-7.837, -4.986, -12.338], [-2.241, -3.436, -12.33], [-6.41, -10.744, -12.249], [-3.599, -6.285, -11.988], [-8.755, -0.658, -11.97], [-9.414, -7.326, -11.976], [-4.319, -0.414, -11.946], [-6.384, -9.139, -9.943], [-6.472, -2.944, -9.692], [-4.199, -7.605, -9.704], [-2.193, -3.004, -9.675], [-10.856, -9.341, -9.649], [-4.309, -1.426, -9.556], [-8.673, -7.877, -9.556], [-8.674, -1.504, -9.544], [-6.475, -4.6, -7.64], [-6.448, -10.578, -7.642], [-2.164, -4.6, -7.594], [-8.644, -6.121, -7.568], [-4.313, -6.122, -7.536], [-10.819, -10.782, -7.5], [-4.393, -12.154, -7.442], [-8.56, -12.109, -7.441], [-6.478, -3.054, -5.399], [-8.638, -7.635, -5.399], [-2.16, -3.054, -5.399], [-4.319, -7.635, -5.399], [-6.478, -9.162, -5.399], [-4.319, -1.527, -5.399], [-10.797, -9.162, -5.399], [-8.638, -1.527, -5.399], [-4.319, 0.0, -3.239], [-6.478, -4.581, -3.239], [0.0, 0.0, -3.239], [-2.16, -4.581, -3.239], [-4.319, -6.108, -3.239], [-6.478, -10.689, -3.239], [-8.638, -6.108, -3.239], [-10.797, -10.689, -3.239], [-6.478, -9.162, -1.08], [-4.319, -1.527, -1.08], [-10.797, -9.162, -1.08], [-8.638, -1.527, -1.08], [-2.16, -3.054, -1.08], [-4.319, -7.635, -1.08], [-6.478, -3.054, -1.08], [-8.638, -7.635, -1.08], [-4.319, -6.108, 1.08], [-6.478, -10.689, 1.08], [-8.638, -6.108, 1.08], [-10.797, -10.689, 1.08], [-8.638, 0.0, 1.08], [-2.16, -4.581, 1.08], [-4.319, 0.0, 1.08], [-6.478, -4.581, 1.08], [-2.16, -3.054, 3.239], [-4.319, -7.635, 3.239], [-6.478, -3.054, 3.239], [-8.638, -7.635, 3.239], [-10.797, -9.162, 3.239], [-8.638, -1.527, 3.239], [-6.478, -9.162, 3.239], [-4.319, -1.527, 3.239], [-8.638, 0.0, 5.399], [-2.16, -4.581, 5.399], [-4.319, 0.0, 5.399], [-6.478, -4.581, 5.399], [-8.638, -6.108, 5.399], [-10.797, -10.689, 5.399], [-4.319, -6.108, 5.399], [-6.478, -10.689, 5.399], [-10.803, -9.103, 7.498], [-4.306, -1.597, 7.521], [-8.652, -1.599, 7.519], [-6.483, -9.13, 7.543], [-8.639, -7.605, 7.578], [-4.325, -7.603, 7.576], [-2.162, -3.122, 7.582], [-6.479, -3.1, 7.591], [-4.37, -12.172, 9.536], [-8.597, -12.17, 9.539], [-10.802, -10.777, 9.549], [-8.653, -6.111, 9.744], [-4.314, -6.112, 9.746], [-6.483, -10.645, 9.741], [-6.484, -4.625, 9.827], [-2.164, -4.573, 9.853], [-8.575, -1.417, 11.694], [-4.412, -1.418, 11.694], [-10.799, -9.37, 11.711], [-8.657, -7.833, 11.761], [-4.296, -7.829, 11.765], [-2.176, -2.812, 11.851], [-6.497, -3.091, 11.978], [-6.476, -9.315, 12.057], [-8.301, -0.316, 14.048], [-4.65, -0.316, 14.049], [-3.67, -7.042, 14.155], [-9.268, -7.062, 14.156], [-10.793, -9.951, 14.405], [-6.475, -10.734, 14.445], [-5.008, -3.43, 14.482], [-7.93, -3.429, 14.482], [-6.471, -6.325, 14.549], [-2.155, -3.392, 14.518], [-10.787, -11.689, 16.273], [-6.469, -4.396, 16.293], [-3.593, -4.411, 16.364], [-9.349, -4.41, 16.362], [-3.579, -9.243, 16.396], [-9.362, -9.243, 16.397], [-7.88, -11.665, 16.416], [-5.065, -11.664, 16.416], [-6.47, -9.202, 16.445], [-10.789, -6.763, 16.474], [-2.152, -1.831, 16.452], [-5.032, -1.87, 16.454], [-7.908, -1.869, 16.454], [-5.028, -6.845, 16.537], [-7.915, -6.844, 16.536], [-2.154, -3.55, 18.462], [-9.372, -10.894, 18.472], [-12.212, -10.892, 18.471], [-10.791, -8.466, 18.485], [-7.914, -3.561, 18.482], [-5.032, -3.562, 18.484], [-6.474, -10.882, 18.528], [-0.712, -1.108, 18.522], [-3.593, -1.108, 18.524], [-6.471, -1.104, 18.522], [-6.474, -5.978, 18.581], [-3.577, -5.988, 18.57], [-9.368, -5.987, 18.57], [-7.924, -8.477, 18.576], [-5.02, -8.476, 18.578], [-9.368, -9.265, 20.747], [-3.573, -9.266, 20.748], [-10.791, -11.692, 20.745], [-6.471, -9.255, 20.767], [-5.018, -11.685, 20.736], [-7.907, -1.929, 20.724], [-7.926, -11.684, 20.738], [-2.151, -1.926, 20.729], [-9.354, -4.343, 20.731], [-5.037, -1.928, 20.724], [-3.589, -4.343, 20.732], [-10.791, -6.822, 20.758], [-6.473, -4.343, 20.743], [-5.034, -6.811, 20.751], [-7.91, -6.811, 20.753], [-9.352, -10.891, 22.912], [-12.23, -10.892, 22.911], [-6.472, -1.116, 22.897], [-6.469, -10.898, 22.905], [-0.712, -1.115, 22.89], [-7.912, -3.553, 22.909], [-3.592, -1.117, 22.889], [-2.152, -3.553, 22.904], [-9.354, -5.992, 22.9], [-5.031, -3.555, 22.907], [-3.589, -5.994, 22.9], [-10.79, -8.444, 22.918], [-6.471, -5.994, 22.914], [-5.025, -8.447, 22.906], [-7.918, -8.449, 22.909], [-9.352, -9.248, 25.105], [-3.588, -9.251, 25.095], [-10.789, -11.692, 25.104], [-6.467, -9.25, 25.089], [-5.028, -11.695, 25.103], [-7.911, -1.91, 25.095], [-7.908, -11.693, 25.094], [-2.148, -1.913, 25.092], [-9.352, -4.358, 25.087], [-5.028, -1.91, 25.092], [-3.585, -4.359, 25.085], [-10.787, -6.803, 25.1], [-6.472, -4.354, 25.097], [-5.025, -6.805, 25.097], [-7.916, -6.802, 25.088], [-9.344, -10.886, 27.258], [-12.23, -10.881, 27.258], [-6.464, -1.116, 27.264], [-6.47, -10.885, 27.254], [-0.717, -1.114, 27.27], [-7.927, -3.555, 27.261], [-3.583, -1.109, 27.26], [-2.151, -3.548, 27.257], [-9.348, -5.983, 27.266], [-5.013, -3.553, 27.244], [-3.583, -5.986, 27.252], [-10.798, -8.445, 27.26], [-6.476, -6.0, 27.25], [-5.024, -8.454, 27.252], [-7.904, -8.451, 27.251]]}, "structure_relaxed_in_r2scan": {"lattice_angstrom": [[-8.638, 0.0, 0.0], [-4.319, -12.216, 0.0], [-1.455, 0.698, 46.031]], "species": ["Re", "Re", "Re", "Re", "Re", "Re", "Re", "Re", "Re", "Re", "Re", "Re", "Re", "Re", "Re", "Re", "Re", "Re", "Re", "Re", "Re", "Re", "Re", "Re", "Re", "Re", "Re", "Re", "Re", "Re", "As", "As", "As", "As", "As", "As", "In", "In", "In", "In", "In", "In", "As", "In", "In", "As", "As", "As", "As", "As", "As", "In", "In", "As", "In", "In", "In", "As", "In", "As", "In", "As", "In", "As", "In", "As", "In", "As", "In", "As", "In", "As", "In", "As", "In", "As", "In", "As", "In", "As", "In", "As", "In", "As", "In", "As", "In", "As", "In", "As", "In", "As", "In", "As", "In", "As", "In", "As", "In", "As", "In", "As", "In", "As", "In", "As", "As", "In", "As", "As", "In", "In", "In", "In", "As", "In", "In", "As", "As", "As", "As", "As", "In", "As", "As", "In", "In", "In", "In", "In", "In", "In", "As", "As", "As", "As", "As", "As", "Re", "Re", "Re", "Re", "Re", "Re", "Re", "Re", "Re", "Re", "Re", "Re", "Re", "Re", "Re", "Re", "Re", "Re", "Re", "Re", "Re", "Re", "Re", "Re", "Re", "Re", "Re", "Re", "Re", "Re", "Re", "Re", "Re", "Re", "Re", "Re", "Re", "Re", "Re", "Re", "Re", "Re", "Re", "Re", "Re", "Re", "Re", "Re", "Re", "Re", "Re", "Re", "Re", "Re", "Re", "Re", "Re", "Re", "Re", "Re", "Re", "Re", "Re", "Re", "Re", "Re", "Re", "Re", "Re", "Re", "Re", "Re", "Re", "Re", "Re", "Re", "Re", "Re", "Re", "Re", "Re", "Re", "Re", "Re", "Re", "Re", "Re", "Re", "Re", "Re"], "cartesian_positions_angstrom": [[-5.01, -5.03, -16.559], [-3.542, -7.488, -16.498], [-6.461, -7.489, -16.459], [-5.005, -0.138, -16.484], [-9.341, -7.512, -16.492], [-7.88, -0.151, -16.461], [-7.898, -9.93, -16.483], [-6.452, -2.592, -16.464], [-4.985, -9.938, -16.474], [-2.112, -0.146, -16.43], [-7.913, -5.041, -16.457], [-3.551, -2.611, -16.459], [-9.339, -2.596, -16.468], [-2.143, -5.038, -16.445], [-10.772, -9.938, -16.392], [-4.987, -6.646, -14.444], [-10.774, -6.703, -14.443], [-7.87, -1.79, -14.403], [-5.006, -1.778, -14.436], [-3.582, -9.1, -14.364], [-7.857, -11.533, -14.4], [-9.312, -9.121, -14.349], [-5.036, -11.561, -14.382], [-3.576, -4.272, -14.351], [-10.751, -11.598, -14.34], [-2.146, -1.85, -14.352], [-6.43, -4.252, -14.392], [-6.428, -9.202, -14.381], [-7.908, -6.702, -14.373], [-9.358, -4.205, -14.33], [-6.301, -7.519, -12.524], [-6.347, -2.619, -12.47], [-10.842, -9.985, -12.392], [-7.906, -4.967, -12.408], [-2.22, -3.454, -12.388], [-6.443, -10.697, -12.33], [-3.615, -6.26, -12.048], [-8.755, -0.652, -12.05], [-9.475, -7.318, -12.034], [-4.216, -0.527, -12.047], [-6.384, -9.115, -9.977], [-6.452, -2.934, -9.73], [-4.207, -7.578, -9.735], [-2.124, -3.035, -9.701], [-10.861, -9.312, -9.638], [-4.251, -1.449, -9.613], [-8.676, -7.852, -9.609], [-8.647, -1.466, -9.595], [-6.47, -4.579, -7.626], [-6.448, -10.556, -7.644], [-2.15, -4.6, -7.573], [-8.631, -6.128, -7.592], [-4.312, -6.12, -7.555], [-10.809, -10.784, -7.486], [-4.397, -12.154, -7.47], [-8.544, -12.129, -7.49], [-6.478, -3.054, -5.399], [-8.638, -7.635, -5.399], [-2.16, -3.054, -5.399], [-4.319, -7.635, -5.399], [-6.478, -9.162, -5.399], [-4.319, -1.527, -5.399], [-10.797, -9.162, -5.399], [-8.638, -1.527, -5.399], [-4.319, 0.0, -3.239], [-6.478, -4.581, -3.239], [0.0, 0.0, -3.239], [-2.16, -4.581, -3.239], [-4.319, -6.108, -3.239], [-6.478, -10.689, -3.239], [-8.638, -6.108, -3.239], [-10.797, -10.689, -3.239], [-6.478, -9.162, -1.08], [-4.319, -1.527, -1.08], [-10.797, -9.162, -1.08], [-8.638, -1.527, -1.08], [-2.16, -3.054, -1.08], [-4.319, -7.635, -1.08], [-6.478, -3.054, -1.08], [-8.638, -7.635, -1.08], [-4.319, -6.108, 1.08], [-6.478, -10.689, 1.08], [-8.638, -6.108, 1.08], [-10.797, -10.689, 1.08], [-8.638, 0.0, 1.08], [-2.16, -4.581, 1.08], [-4.319, 0.0, 1.08], [-6.478, -4.581, 1.08], [-2.16, -3.054, 3.239], [-4.319, -7.635, 3.239], [-6.478, -3.054, 3.239], [-8.638, -7.635, 3.239], [-10.797, -9.162, 3.239], [-8.638, -1.527, 3.239], [-6.478, -9.162, 3.239], [-4.319, -1.527, 3.239], [-8.638, 0.0, 5.399], [-2.16, -4.581, 5.399], [-4.319, 0.0, 5.399], [-6.478, -4.581, 5.399], [-8.638, -6.108, 5.399], [-10.797, -10.689, 5.399], [-4.319, -6.108, 5.399], [-6.478, -10.689, 5.399], [-10.798, -9.101, 7.512], [-4.302, -1.593, 7.512], [-8.654, -1.592, 7.513], [-6.479, -9.129, 7.557], [-8.635, -7.597, 7.568], [-4.323, -7.596, 7.569], [-2.159, -3.131, 7.602], [-6.478, -3.095, 7.602], [-4.367, -12.179, 9.562], [-8.592, -12.184, 9.563], [-10.797, -10.782, 9.526], [-8.641, -6.126, 9.774], [-4.315, -6.128, 9.776], [-6.481, -10.644, 9.725], [-6.478, -4.614, 9.81], [-2.16, -4.577, 9.856], [-8.568, -1.387, 11.743], [-4.396, -1.39, 11.746], [-10.792, -9.375, 11.702], [-8.653, -7.842, 11.789], [-4.3, -7.851, 11.786], [-2.162, -2.832, 11.898], [-6.484, -3.064, 11.966], [-6.478, -9.343, 12.082], [-8.322, -0.361, 14.136], [-4.634, -0.355, 14.136], [-3.658, -7.115, 14.196], [-9.293, -7.096, 14.197], [-10.79, -9.963, 14.413], [-6.476, -10.745, 14.486], [-5.012, -3.474, 14.516], [-7.922, -3.47, 14.514], [-6.469, -6.25, 14.601], [-2.156, -3.402, 14.554], [-10.79, -11.679, 16.354], [-6.471, -4.358, 16.378], [-3.595, -4.39, 16.442], [-9.35, -4.392, 16.429], [-3.58, -9.245, 16.431], [-9.359, -9.241, 16.427], [-7.876, -11.662, 16.484], [-5.068, -11.659, 16.481], [-6.473, -9.157, 16.455], [-10.795, -6.737, 16.513], [-2.15, -1.849, 16.487], [-5.014, -1.88, 16.494], [-7.926, -1.881, 16.493], [-5.016, -6.86, 16.578], [-7.926, -6.86, 16.576], [-2.155, -3.516, 18.506], [-9.374, -10.881, 18.51], [-12.208, -10.884, 18.511], [-10.792, -8.448, 18.503], [-7.927, -3.541, 18.527], [-5.021, -3.546, 18.53], [-6.47, -10.878, 18.543], [-0.706, -1.106, 18.575], [-3.604, -1.106, 18.576], [-6.473, -1.093, 18.536], [-6.474, -5.968, 18.587], [-3.579, -5.984, 18.623], [-9.366, -5.979, 18.617], [-7.937, -8.482, 18.601], [-5.007, -8.48, 18.6], [-9.356, -9.235, 20.813], [-3.57, -9.233, 20.818], [-10.786, -11.673, 20.832], [-6.463, -9.221, 20.834], [-5.027, -11.664, 20.81], [-7.899, -1.906, 20.802], [-7.902, -11.664, 20.815], [-2.141, -1.896, 20.804], [-9.352, -4.341, 20.807], [-5.03, -1.906, 20.801], [-3.581, -4.333, 20.811], [-10.786, -6.79, 20.831], [-6.471, -4.334, 20.82], [-5.029, -6.786, 20.814], [-7.902, -6.784, 20.816], [-9.347, -10.873, 22.933], [-12.228, -10.874, 22.936], [-6.467, -1.095, 22.938], [-6.465, -10.871, 22.939], [-0.708, -1.098, 22.925], [-7.91, -3.54, 22.938], [-3.598, -1.099, 22.916], [-2.146, -3.539, 22.937], [-9.345, -5.983, 22.939], [-5.03, -3.546, 22.929], [-3.586, -5.98, 22.934], [-10.787, -8.427, 22.947], [-6.46, -5.983, 22.946], [-5.02, -8.428, 22.933], [-7.918, -8.428, 22.933], [-9.342, -9.246, 25.196], [-3.58, -9.242, 25.18], [-10.784, -11.683, 25.187], [-6.462, -9.24, 25.184], [-5.024, -11.685, 25.186], [-7.906, -1.907, 25.175], [-7.903, -11.685, 25.168], [-2.144, -1.909, 25.18], [-9.351, -4.361, 25.168], [-5.023, -1.908, 25.179], [-3.581, -4.353, 25.167], [-10.782, -6.799, 25.19], [-6.469, -4.348, 25.182], [-5.025, -6.8, 25.188], [-7.907, -6.802, 25.169], [-9.342, -10.886, 27.296], [-12.231, -10.886, 27.305], [-6.464, -1.111, 27.297], [-6.475, -10.885, 27.293], [-0.712, -1.11, 27.307], [-7.917, -3.555, 27.314], [-3.587, -1.108, 27.293], [-2.143, -3.542, 27.292], [-9.349, -5.992, 27.306], [-5.015, -3.555, 27.29], [-3.583, -5.986, 27.3], [-10.799, -8.442, 27.304], [-6.468, -6.006, 27.298], [-5.016, -8.45, 27.306], [-7.902, -8.434, 27.301]]}}, {"contact_face": "(0001)", "contact_strains_percent": [4.4, 2.3], "area_angstrom2": 105.5, "formula": "As60In56Re120", "electron_barrier_eV": -0.6, "hole_barrier_eV": 0.85, "interface_energy_J_per_m2": 1.46, "k_mesh": [4, 2, 1], "largest_force_eV_per_angstrom": 0.048, "relaxation_settled": true, "thickest_mixed_layer_angstrom": 0.0, "contact_atoms": 120, "contact_atoms_over_3.6_angstrom_from_the_semiconductors": 90, "structure_from_the_learned_potential": {"lattice_angstrom": [[4.319, 6.108, 0.0], [-12.957, 6.108, 0.0], [4.859, -2.316, 48.007]], "species": ["Re", "Re", "Re", "Re", "Re", "Re", "Re", "Re", "Re", "Re", "Re", "Re", "Re", "Re", "Re", "Re", "Re", "Re", "Re", "Re", "Re", "Re", "Re", "Re", "Re", "Re", "Re", "Re", "Re", "Re", "As", "As", "As", "As", "As", "As", "In", "In", "In", "In", "In", "In", "In", "In", "As", "As", "As", "As", "As", "As", "As", "As", "In", "In", "In", "In", "In", "In", "In", "As", "As", "As", "In", "As", "In", "As", "In", "As", "In", "As", "In", "As", "In", "As", "In", "As", "In", "As", "In", "As", "In", "As", "In", "As", "In", "As", "In", "As", "In", "As", "In", "As", "In", "As", "In", "As", "In", "As", "In", "As", "In", "As", "In", "As", "In", "As", "In", "As", "In", "As", "In", "As", "As", "In", "As", "In", "As", "In", "In", "As", "In", "In", "In", "In", "As", "As", "As", "As", "As", "As", "In", "As", "In", "As", "In", "In", "In", "In", "In", "In", "As", "As", "As", "As", "As", "As", "Re", "Re", "Re", "Re", "Re", "Re", "Re", "Re", "Re", "Re", "Re", "Re", "Re", "Re", "Re", "Re", "Re", "Re", "Re", "Re", "Re", "Re", "Re", "Re", "Re", "Re", "Re", "Re", "Re", "Re", "Re", "Re", "Re", "Re", "Re", "Re", "Re", "Re", "Re", "Re", "Re", "Re", "Re", "Re", "Re", "Re", "Re", "Re", "Re", "Re", "Re", "Re", "Re", "Re", "Re", "Re", "Re", "Re", "Re", "Re", "Re", "Re", "Re", "Re", "Re", "Re", "Re", "Re", "Re", "Re", "Re", "Re", "Re", "Re", "Re", "Re", "Re", "Re", "Re", "Re", "Re", "Re", "Re", "Re", "Re", "Re", "Re", "Re", "Re", "Re"], "cartesian_positions_angstrom": [[-6.554, 3.299, -18.616], [0.98, 2.446, -18.586], [-1.363, 0.834, -18.573], [-9.693, 10.167, -18.563], [-1.928, 6.506, -18.56], [-9.417, 7.35, -18.541], [-3.915, 2.056, -18.558], [-4.5, 7.751, -18.54], [-7.096, 9.005, -18.51], [0.676, 5.33, -18.532], [-1.63, 3.694, -18.534], [-6.823, 6.139, -18.516], [-9.152, 4.533, -18.5], [-11.715, 5.692, -18.502], [-4.213, 4.925, -18.494], [-0.659, 2.317, -16.566], [-1.3, 8.057, -16.568], [-5.873, 4.766, -16.499], [3.816, 5.589, -16.493], [-6.102, 7.631, -16.458], [-11.073, 7.227, -16.456], [-3.827, 9.292, -16.47], [-8.447, 6.075, -16.434], [-8.748, 8.822, -16.433], [1.63, 3.926, -16.455], [-0.997, 5.176, -16.403], [-3.234, 3.612, -16.392], [1.357, 6.811, -16.323], [-3.538, 6.413, -16.288], [-6.424, 10.455, -16.232], [-4.196, 2.172, -14.581], [-11.983, 5.83, -14.544], [-5.397, 6.141, -14.523], [0.699, 5.196, -14.503], [-8.935, 4.641, -14.435], [-2.562, 5.04, -14.393], [-10.357, 8.73, -14.129], [-2.751, 8.43, -14.116], [-7.236, 8.682, -14.068], [-1.413, 2.245, -14.028], [0.072, 6.092, -11.997], [-4.425, 6.082, -11.937], [-8.684, 5.956, -11.927], [-12.734, 6.094, -11.843], [-2.2, 7.509, -11.766], [-10.673, 7.705, -11.744], [-6.614, 7.615, -11.736], [-2.013, 1.393, -11.669], [-4.341, 4.514, -9.81], [0.026, 4.609, -9.781], [-8.673, 4.491, -9.743], [-8.578, 10.707, -9.693], [-2.18, 9.125, -9.676], [-2.113, 3.09, -9.661], [2.202, 3.138, -9.624], [-6.524, 9.112, -9.59], [-4.309, 6.05, -7.59], [-8.646, 6.07, -7.572], [0.007, 6.107, -7.557], [-10.772, 7.639, -7.554], [-2.16, 1.532, -7.551], [-2.166, 7.598, -7.55], [0.012, 0.04, -7.522], [-6.472, 7.557, -7.51], [-6.478, 9.162, -5.399], [-8.638, 4.581, -5.399], [-6.478, 3.054, -5.399], [-4.319, 4.581, -5.399], [-10.797, 9.162, -5.399], [-8.638, 10.689, -5.399], [-2.16, 3.054, -5.399], [0.0, 4.581, -5.399], [-8.638, 6.108, -3.239], [-6.478, 7.635, -3.239], [-4.319, 6.108, -3.239], [-2.16, 7.635, -3.239], [-12.957, 6.108, -3.239], [-10.797, 7.635, -3.239], [0.0, 6.108, -3.239], [-2.16, 1.527, -3.239], [-6.478, 9.162, -1.08], [-8.638, 4.581, -1.08], [-6.478, 3.054, -1.08], [-4.319, 4.581, -1.08], [2.16, 3.054, -1.08], [-8.638, 10.689, -1.08], [-2.16, 3.054, -1.08], [0.0, 4.581, -1.08], [-8.638, 6.108, 1.08], [-6.478, 7.635, 1.08], [-4.319, 6.108, 1.08], [-2.16, 7.635, 1.08], [-12.957, 6.108, 1.08], [-10.797, 7.635, 1.08], [0.0, 6.108, 1.08], [-2.16, 1.527, 1.08], [-6.478, 9.162, 3.239], [-8.638, 4.581, 3.239], [-6.478, 3.054, 3.239], [-4.319, 4.581, 3.239], [-10.797, 9.162, 3.239], [-8.638, 10.689, 3.239], [-2.16, 3.054, 3.239], [0.0, 4.581, 3.239], [-8.638, 6.108, 5.399], [-6.478, 7.635, 5.399], [-4.319, 6.108, 5.399], [-2.16, 7.635, 5.399], [-12.957, 6.108, 5.399], [-10.797, 7.635, 5.399], [0.0, 6.108, 5.399], [-2.16, 1.527, 5.399], [-0.001, 4.509, 7.534], [-6.458, 3.075, 7.528], [-8.651, 10.668, 7.537], [-2.208, 3.068, 7.532], [-8.63, 4.566, 7.559], [-6.485, 9.165, 7.555], [-10.785, 9.118, 7.578], [-4.331, 4.631, 7.589], [-0.045, 0.045, 9.607], [-0.015, 6.022, 9.652], [-4.353, 6.25, 9.67], [-8.57, 6.109, 9.677], [-2.24, 1.492, 9.686], [-2.093, 7.608, 9.693], [-10.784, 7.55, 9.762], [-6.518, 7.738, 9.812], [-8.54, 4.394, 11.705], [-8.864, 10.77, 11.737], [-2.28, 3.046, 11.776], [-0.02, 4.416, 11.785], [-6.297, 3.021, 11.808], [-4.288, 4.759, 11.841], [-10.811, 8.955, 11.992], [-6.611, 9.276, 12.029], [3.379, 5.836, 14.012], [-3.871, 6.139, 14.067], [-7.955, 5.125, 14.092], [-0.75, 5.065, 14.171], [-6.299, 7.616, 14.36], [-2.512, 2.354, 14.404], [-1.684, 8.314, 14.408], [-11.601, 7.61, 14.47], [-9.237, 8.988, 14.516], [-6.56, 10.71, 14.546], [-4.247, 2.212, 16.237], [-7.372, 9.065, 16.252], [-2.246, 6.618, 16.289], [-12.062, 5.875, 16.369], [-9.758, 7.446, 16.372], [-1.706, 0.978, 16.404], [-6.879, 3.415, 16.39], [-1.967, 3.796, 16.412], [-7.132, 6.242, 16.434], [2.887, 4.271, 16.433], [-4.798, 7.871, 16.431], [0.594, 2.71, 16.475], [-9.387, 4.622, 16.48], [-4.594, 4.963, 16.527], [0.406, 5.454, 16.559], [-9.056, 8.971, 18.449], [-1.582, 8.147, 18.459], [-11.373, 7.365, 18.482], [-6.778, 10.586, 18.477], [-3.858, 6.52, 18.481], [-6.464, 7.77, 18.497], [-3.601, 3.648, 18.495], [-1.024, 2.465, 18.513], [-1.31, 5.324, 18.523], [1.002, 6.993, 18.525], [3.62, 5.734, 18.517], [-8.776, 6.146, 18.526], [-4.165, 9.357, 18.538], [-6.204, 4.906, 18.542], [1.316, 4.085, 18.584], [-9.457, 4.632, 20.714], [-9.739, 7.498, 20.715], [-6.85, 3.39, 20.731], [-7.145, 6.266, 20.738], [-7.436, 9.113, 20.718], [-4.283, 2.193, 20.743], [-4.544, 5.035, 20.717], [-4.841, 7.871, 20.726], [-1.674, 0.961, 20.743], [-1.966, 3.819, 20.736], [-2.251, 6.683, 20.734], [-12.026, 5.851, 20.716], [0.624, 2.582, 20.743], [0.337, 5.466, 20.728], [2.96, 4.216, 20.733], [-8.783, 6.13, 22.883], [-9.065, 8.975, 22.894], [-6.185, 4.905, 22.882], [-6.474, 7.761, 22.888], [-6.762, 10.61, 22.891], [-3.597, 3.69, 22.893], [-3.886, 6.531, 22.893], [-4.176, 9.385, 22.877], [-1.01, 2.467, 22.9], [-1.293, 5.318, 22.886], [-1.583, 8.162, 22.909], [-11.366, 7.347, 22.887], [1.301, 4.098, 22.879], [1.011, 6.948, 22.901], [3.606, 5.726, 22.888], [-9.442, 4.624, 25.084], [-9.735, 7.479, 25.083], [-6.86, 3.405, 25.075], [-7.14, 6.254, 25.083], [-7.43, 9.108, 25.07], [-4.263, 2.192, 25.083], [-4.552, 5.034, 25.091], [-4.835, 7.885, 25.085], [-1.672, 0.964, 25.103], [-1.962, 3.821, 25.091], [-2.245, 6.66, 25.088], [-12.038, 5.854, 25.081], [0.634, 2.591, 25.07], [0.34, 5.443, 25.085], [2.936, 4.222, 25.077], [-8.779, 6.13, 27.23], [-9.054, 8.976, 27.244], [-6.184, 4.881, 27.241], [-6.475, 7.765, 27.237], [-6.769, 10.604, 27.228], [-3.594, 3.677, 27.257], [-3.874, 6.525, 27.242], [-4.16, 9.379, 27.261], [-0.99, 2.476, 27.237], [-1.292, 5.323, 27.269], [-1.581, 8.161, 27.244], [-11.376, 7.359, 27.249], [1.297, 4.09, 27.228], [0.985, 6.948, 27.252], [3.611, 5.702, 27.262]]}, "structure_relaxed_in_r2scan": {"lattice_angstrom": [[4.319, 6.108, 0.0], [-12.957, 6.108, 0.0], [4.846, -2.334, 48.081]], "species": ["Re", "Re", "Re", "Re", "Re", "Re", "Re", "Re", "Re", "Re", "Re", "Re", "Re", "Re", "Re", "Re", "Re", "Re", "Re", "Re", "Re", "Re", "Re", "Re", "Re", "Re", "Re", "Re", "Re", "Re", "As", "As", "As", "As", "As", "As", "In", "In", "In", "In", "In", "In", "In", "In", "As", "As", "As", "As", "As", "As", "As", "As", "In", "In", "In", "In", "In", "In", "In", "As", "As", "As", "In", "As", "In", "As", "In", "As", "In", "As", "In", "As", "In", "As", "In", "As", "In", "As", "In", "As", "In", "As", "In", "As", "In", "As", "In", "As", "In", "As", "In", "As", "In", "As", "In", "As", "In", "As", "In", "As", "In", "As", "In", "As", "In", "As", "In", "As", "In", "As", "In", "As", "As", "In", "As", "In", "As", "In", "In", "As", "In", "In", "In", "In", "As", "As", "As", "As", "As", "As", "In", "As", "In", "As", "In", "In", "In", "In", "In", "In", "As", "As", "As", "As", "As", "As", "Re", "Re", "Re", "Re", "Re", "Re", "Re", "Re", "Re", "Re", "Re", "Re", "Re", "Re", "Re", "Re", "Re", "Re", "Re", "Re", "Re", "Re", "Re", "Re", "Re", "Re", "Re", "Re", "Re", "Re", "Re", "Re", "Re", "Re", "Re", "Re", "Re", "Re", "Re", "Re", "Re", "Re", "Re", "Re", "Re", "Re", "Re", "Re", "Re", "Re", "Re", "Re", "Re", "Re", "Re", "Re", "Re", "Re", "Re", "Re", "Re", "Re", "Re", "Re", "Re", "Re", "Re", "Re", "Re", "Re", "Re", "Re", "Re", "Re", "Re", "Re", "Re", "Re", "Re", "Re", "Re", "Re", "Re", "Re", "Re", "Re", "Re", "Re", "Re", "Re"], "cartesian_positions_angstrom": [[-6.523, 3.316, -18.669], [0.997, 2.447, -18.621], [-1.319, 0.851, -18.601], [-9.663, 10.168, -18.598], [-1.901, 6.522, -18.602], [-9.404, 7.362, -18.579], [-3.885, 2.066, -18.594], [-4.464, 7.749, -18.57], [-7.059, 9.0, -18.532], [0.703, 5.34, -18.558], [-1.589, 3.685, -18.585], [-6.794, 6.156, -18.554], [-9.129, 4.554, -18.51], [-11.701, 5.703, -18.516], [-4.199, 4.948, -18.544], [-0.651, 2.325, -16.583], [-1.289, 8.07, -16.608], [-5.839, 4.789, -16.544], [3.824, 5.603, -16.511], [-6.067, 7.612, -16.489], [-11.056, 7.223, -16.495], [-3.787, 9.327, -16.531], [-8.428, 6.093, -16.454], [-8.734, 8.83, -16.506], [1.642, 3.96, -16.521], [-0.972, 5.2, -16.492], [-3.227, 3.633, -16.485], [1.37, 6.848, -16.358], [-3.532, 6.418, -16.324], [-6.403, 10.451, -16.265], [-4.206, 2.248, -14.599], [-11.96, 5.843, -14.561], [-5.355, 6.137, -14.525], [0.698, 5.184, -14.532], [-8.867, 4.634, -14.458], [-2.453, 5.011, -14.464], [-10.363, 8.728, -14.199], [-2.778, 8.35, -14.186], [-7.214, 8.673, -14.128], [-1.42, 2.075, -14.055], [0.007, 6.082, -12.025], [-4.523, 6.146, -11.881], [-8.731, 5.983, -11.929], [-12.733, 6.058, -11.838], [-2.258, 7.522, -11.78], [-10.72, 7.745, -11.787], [-6.684, 7.687, -11.742], [-2.05, 1.313, -11.658], [-4.364, 4.514, -9.788], [-0.006, 4.608, -9.777], [-8.702, 4.51, -9.722], [-8.607, 10.716, -9.637], [-2.214, 9.127, -9.691], [-2.131, 3.068, -9.707], [2.179, 3.133, -9.644], [-6.558, 9.123, -9.565], [-4.312, 6.045, -7.604], [-8.661, 6.077, -7.58], [-0.008, 6.098, -7.581], [-10.785, 7.651, -7.544], [-2.185, 1.549, -7.548], [-2.176, 7.608, -7.544], [-0.011, 0.06, -7.521], [-6.475, 7.555, -7.489], [-6.478, 9.162, -5.399], [-8.638, 4.581, -5.399], [-6.478, 3.054, -5.399], [-4.319, 4.581, -5.399], [-10.797, 9.162, -5.399], [-8.638, 10.689, -5.399], [-2.16, 3.054, -5.399], [0.0, 4.581, -5.399], [-8.638, 6.108, -3.239], [-6.478, 7.635, -3.239], [-4.319, 6.108, -3.239], [-2.16, 7.635, -3.239], [-12.957, 6.108, -3.239], [-10.797, 7.635, -3.239], [0.0, 6.108, -3.239], [-2.16, 1.527, -3.239], [-6.478, 9.162, -1.08], [-8.638, 4.581, -1.08], [-6.478, 3.054, -1.08], [-4.319, 4.581, -1.08], [2.16, 3.054, -1.08], [-8.638, 10.689, -1.08], [-2.16, 3.054, -1.08], [0.0, 4.581, -1.08], [-8.638, 6.108, 1.08], [-6.478, 7.635, 1.08], [-4.319, 6.108, 1.08], [-2.16, 7.635, 1.08], [-12.957, 6.108, 1.08], [-10.797, 7.635, 1.08], [0.0, 6.108, 1.08], [-2.16, 1.527, 1.08], [-6.478, 9.162, 3.239], [-8.638, 4.581, 3.239], [-6.478, 3.054, 3.239], [-4.319, 4.581, 3.239], [-10.797, 9.162, 3.239], [-8.638, 10.689, 3.239], [-2.16, 3.054, 3.239], [0.0, 4.581, 3.239], [-8.638, 6.108, 5.399], [-6.478, 7.635, 5.399], [-4.319, 6.108, 5.399], [-2.16, 7.635, 5.399], [-12.957, 6.108, 5.399], [-10.797, 7.635, 5.399], [0.0, 6.108, 5.399], [-2.16, 1.527, 5.399], [0.003, 4.508, 7.523], [-6.46, 3.074, 7.538], [-8.646, 10.676, 7.525], [-2.21, 3.066, 7.541], [-8.63, 4.575, 7.552], [-6.482, 9.16, 7.569], [-10.777, 9.119, 7.584], [-4.33, 4.638, 7.583], [-0.041, 0.026, 9.631], [-0.014, 5.997, 9.673], [-4.354, 6.233, 9.702], [-8.551, 6.095, 9.706], [-2.239, 1.481, 9.653], [-2.085, 7.595, 9.661], [-10.778, 7.54, 9.719], [-6.509, 7.746, 9.804], [-8.515, 4.382, 11.727], [-8.866, 10.754, 11.748], [-2.304, 3.019, 11.774], [-0.051, 4.412, 11.815], [-6.263, 3.016, 11.786], [-4.274, 4.789, 11.896], [-10.835, 8.956, 11.951], [-6.606, 9.281, 12.057], [3.359, 5.787, 14.056], [-3.888, 6.32, 14.062], [-7.913, 5.011, 14.159], [-0.842, 5.001, 14.211], [-6.381, 7.608, 14.344], [-2.495, 2.309, 14.403], [-1.648, 8.368, 14.404], [-11.625, 7.622, 14.45], [-9.223, 8.93, 14.471], [-6.531, 10.74, 14.543], [-4.221, 2.212, 16.253], [-7.389, 9.096, 16.26], [-2.255, 6.626, 16.276], [-12.061, 5.896, 16.403], [-9.757, 7.467, 16.442], [-1.674, 0.993, 16.456], [-6.901, 3.437, 16.386], [-1.971, 3.781, 16.431], [-7.118, 6.274, 16.466], [2.89, 4.226, 16.417], [-4.808, 7.877, 16.451], [0.612, 2.73, 16.452], [-9.386, 4.655, 16.506], [-4.595, 4.967, 16.517], [0.461, 5.457, 16.552], [-9.073, 8.997, 18.464], [-1.593, 8.155, 18.43], [-11.384, 7.391, 18.5], [-6.772, 10.607, 18.481], [-3.862, 6.527, 18.476], [-6.468, 7.791, 18.498], [-3.612, 3.671, 18.493], [-1.019, 2.487, 18.529], [-1.309, 5.338, 18.503], [1.003, 7.011, 18.518], [3.603, 5.75, 18.535], [-8.781, 6.171, 18.557], [-4.171, 9.375, 18.555], [-6.217, 4.912, 18.537], [1.331, 4.09, 18.595], [-9.434, 4.614, 20.754], [-9.714, 7.476, 20.749], [-6.832, 3.383, 20.765], [-7.113, 6.247, 20.77], [-7.417, 9.102, 20.767], [-4.276, 2.188, 20.777], [-4.518, 5.03, 20.751], [-4.819, 7.847, 20.751], [-1.654, 0.938, 20.768], [-1.93, 3.812, 20.768], [-2.216, 6.673, 20.751], [-12.008, 5.846, 20.746], [0.636, 2.577, 20.79], [0.361, 5.446, 20.757], [2.976, 4.201, 20.77], [-8.781, 6.144, 22.886], [-9.068, 8.983, 22.905], [-6.19, 4.917, 22.882], [-6.474, 7.773, 22.89], [-6.769, 10.613, 22.898], [-3.611, 3.703, 22.881], [-3.883, 6.551, 22.896], [-4.174, 9.404, 22.878], [-1.015, 2.49, 22.904], [-1.307, 5.326, 22.882], [-1.581, 8.172, 22.909], [-11.37, 7.355, 22.887], [1.294, 4.116, 22.882], [1.004, 6.962, 22.901], [3.6, 5.746, 22.89], [-9.436, 4.609, 25.125], [-9.727, 7.466, 25.132], [-6.845, 3.39, 25.124], [-7.125, 6.248, 25.125], [-7.418, 9.099, 25.103], [-4.251, 2.188, 25.118], [-4.546, 5.033, 25.134], [-4.822, 7.868, 25.127], [-1.671, 0.956, 25.138], [-1.96, 3.808, 25.132], [-2.229, 6.648, 25.138], [-12.029, 5.851, 25.12], [0.647, 2.58, 25.103], [0.351, 5.434, 25.126], [2.948, 4.205, 25.111], [-8.796, 6.146, 27.252], [-9.069, 8.988, 27.253], [-6.201, 4.906, 27.256], [-6.487, 7.788, 27.248], [-6.782, 10.623, 27.235], [-3.602, 3.689, 27.267], [-3.882, 6.544, 27.261], [-4.172, 9.41, 27.269], [-1.004, 2.489, 27.245], [-1.312, 5.342, 27.276], [-1.584, 8.183, 27.251], [-11.398, 7.379, 27.262], [1.284, 4.118, 27.218], [0.983, 6.965, 27.261], [3.595, 5.723, 27.264]]}}], "notes_on_the_results": {"notes": ["at electron barriers under 0.11 eV the Fermi level is inside r²SCAN's own conduction band, whose electrons may hold the barrier up", "the search could add or remove atoms at the chemical potentials given, as if from a reservoir, and the interface energy includes what that gained; had the two crystals been their only source, with pure elements left over, the same cells would give 1.52 J/m², or less if those elements reacted in turn"]}, "run_times": ["structure search with the learned potential PET-MAD, 4 runs (202 to 236 atoms): 1,008 to 1,380 s each on 16 vCPUs (AMD EPYC).", "r²SCAN relaxation in our DFT code, 3 runs (228 to 236 atoms): 748 to 1,210 s each on 60 vCPUs (AMD EPYC).", "r²SCAN single point in our DFT code (228 atoms): 910 s on 60 vCPUs (AMD EPYC).", "r²SCAN single point in our DFT code, 2 runs (228 to 236 atoms): 322 to 407 s each on 60 vCPUs (AMD EPYC)."]}